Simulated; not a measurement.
{"series": "A molecule breaks one of a surface atom's bonds (the proton's relay: none; the surface: Ge(100)-(2×1), with one Cl on each dimer atom; the site: 1; the bond: to *Ge (a back bond); the atom's end groups: Cl₂; the atom's bonds to the solid: 2; the earlier steps: 1 × Cl₂)", "what_changes": "the etchant", "about": "These values are gathered from the members' own records, and the series may have further members that aren't given here. A pair of members is compared in the methods that have both. The methods disagree on it if two put it in opposite orders, each by more than any stated margin, and it's otherwise too close to tell if one is within that margin. Signs are counted likewise. A percentage is null where the mean size is within the margin. Agreement between methods doesn't show that they're right.", "quantities": [{"quantity": "the adsorption energy, in eV", "methods_and_checks": [{"for": ["F₂"], "about": "Plane-wave PAW DFT on slabs in VASP 6.6.1, with no zero-point terms. A learned potential proposed the structures, r²SCAN+rVV10 converged them, and any other method is a single point on those. Where 17 saddles from the same search were set against experiments, mostly for small molecules on silicon and metals, r²SCAN+rVV10's energy from the gas was off by 0.38 eV on average (70% of their mean size), and too low in 16. Against seven measured activation energies of eliminations from silanes, halodisilanes and germanes in the gas, r²SCAN+rVV10 with zero-point terms was off by 0.18 eV on average (8%), and missed our mark on the changes between like reactions (0.28 eV off, or about 100% of their mean size). On those molecules ωB97M-V (7%) and CCSD(T) (5%) met our marks. The highest step of one atom's removal didn't predict the measured activation energies of eight whole etches of Si and SiO₂, and missed our mark. Three of those, all by halogens or their atoms, had a stage for which no path to a stable product was found, and the other five were off by 0.8 eV on average (about 80%). These checks, and any counts of repeated searches, are from calculations in our DFT code, another code. The quickest 26 of 28 steps that were searched afresh in both codes had the same sort of outcome, though in one a search found only a part of the path. Their r²SCAN+rVV10 barriers and other energies differed by a mean 0.018 eV (under 2%), and by at most 0.05 eV but for two reaction energies (0.13 and 0.28 eV), whose searches probably found different products. The other 2 weren't compared. RPBE has no dispersion term, so can put a state that dispersion binds, as it does a large adsorbed molecule, far too high. The methods' agreement is therefore also counted without it."}, {"for": ["HF", "H₂O"], "about": "Plane-wave PAW DFT on slabs in VASP 6.6.1, with no zero-point terms. A learned potential proposed the structures, r²SCAN+rVV10 converged them, and any other method is a single point on those. Where 17 saddles from the same search were set against experiments, mostly for small molecules on silicon and metals, r²SCAN+rVV10's energy from the gas was off by 0.38 eV on average (70% of their mean size), and too low in 16. Against seven measured activation energies of eliminations from silanes, halodisilanes and germanes in the gas, r²SCAN+rVV10 with zero-point terms was off by 0.18 eV on average (8%), and missed our mark on the changes between like reactions (0.28 eV off, or about 100% of their mean size). On those molecules ωB97M-V (7%) and CCSD(T) (5%) met our marks. The highest step of one atom's removal didn't predict the measured activation energies of eight whole etches of Si and SiO₂, and missed our mark. Three of those, all by halogens or their atoms, had a stage for which no path to a stable product was found, and the other five were off by 0.8 eV on average (about 80%). These checks, and any counts of repeated searches, are from calculations in our DFT code, another code. The quickest 26 of 28 steps that were searched afresh in both codes had the same sort of outcome, though in one a search found only a part of the path. Their r²SCAN+rVV10 barriers and other energies differed by a mean 0.018 eV (under 2%), and by at most 0.05 eV but for two reaction energies (0.13 and 0.28 eV), whose searches probably found different products. The other 2 weren't compared. RPBE has no dispersion term, so can put a state that dispersion binds, as it does a large adsorbed molecule, far too high. The methods' agreement is therefore also counted without it. A value “on a cluster” is a hybrid's on the slab, corrected to the named method on a cluster that is cut from it, and so isn't independent of that hybrid's."}], "members": [{"member": "F₂", "note": "Its own record lists a doubt. A search for the etchant's first reaction there has a record of its own. Its layer is crowded, and the value includes that strain or its relief.", "r²SCAN+rVV10": -0.16, "HSE06-D3(BJ)": -0.03, "rev-vdW-DF2": -0.15, "RPBE": 0.08}, {"member": "HF", "note": "Its own record lists a doubt. Its layer is crowded, and the value includes that strain or its relief.", "r²SCAN+rVV10": -0.39, "HSE06-D3(BJ)": -0.24, "rev-vdW-DF2": -0.29, "RPBE": 0.19, "ωB97M-V on a cluster": -0.32}, {"member": "H₂O", "note": "Its own record lists a doubt. Its path starts with one bond already parted, for which no saddle was located. Its layer is crowded, and the value includes that strain or its relief.", "r²SCAN+rVV10": -0.46, "HSE06-D3(BJ)": -0.36, "rev-vdW-DF2": -0.42, "RPBE": 0.25, "ωB97M-V on a cluster": -0.39}], "agreement": {"margin": 0.03, "all methods but RPBE and ωB97M-V on a cluster": {"on_each_member's_sign": {"agree": 2, "disagree": 0, "too_close_to_tell": 1}, "on_each_pair's_order": {"agree": 3, "disagree": 0}}, "all methods": {"on_each_member's_sign": {"agree": 0, "disagree": 3}, "on_each_pair's_order": {"agree": 0, "disagree": 3}}, "HSE06-D3(BJ) against r²SCAN+rVV10": {"on_each_member's_sign": {"agree": 2, "disagree": 0, "too_close_to_tell": 1}, "on_each_pair's_order": {"agree": 3, "disagree": 0}, "mean_difference": 0.127, "mean_absolute_difference_as_percent_of_the_mean_size": 37.6, "mean_absolute_difference_in_changes_between_members_as_percent_of_their_mean_size": 16.7}, "rev-vdW-DF2 against r²SCAN+rVV10": {"on_each_member's_sign": {"agree": 3, "disagree": 0}, "on_each_pair's_order": {"agree": 3, "disagree": 0}, "mean_difference": 0.05, "mean_absolute_difference_as_percent_of_the_mean_size": 14.9, "mean_absolute_difference_in_changes_between_members_as_percent_of_their_mean_size": 30.0}, "RPBE against r²SCAN+rVV10": {"on_each_member's_sign": {"agree": 0, "disagree": 3}, "on_each_pair's_order": {"agree": 0, "disagree": 3}, "mean_difference": 0.51, "mean_absolute_difference_as_percent_of_the_mean_size": 151.5, "mean_absolute_difference_in_changes_between_members_as_percent_of_their_mean_size": 156.7}, "ωB97M-V on a cluster against r²SCAN+rVV10": {"on_each_member's_sign": {"agree": 2, "disagree": 0}, "on_each_pair's_order": {"agree": 1, "disagree": 0}, "mean_difference": 0.07, "mean_absolute_difference_as_percent_of_the_mean_size": 16.5, "mean_absolute_difference_in_changes_between_members_as_percent_of_their_mean_size": 0.0}}}, {"quantity": "the reaction energy, in eV", "methods_and_checks": [{"for": ["F₂"], "about": "Plane-wave PAW DFT on slabs in VASP 6.6.1, with no zero-point terms. A learned potential proposed the structures, r²SCAN+rVV10 converged them, and any other method is a single point on those. Where 17 saddles from the same search were set against experiments, mostly for small molecules on silicon and metals, r²SCAN+rVV10's energy from the gas was off by 0.38 eV on average (70% of their mean size), and too low in 16. Against seven measured activation energies of eliminations from silanes, halodisilanes and germanes in the gas, r²SCAN+rVV10 with zero-point terms was off by 0.18 eV on average (8%), and missed our mark on the changes between like reactions (0.28 eV off, or about 100% of their mean size). On those molecules ωB97M-V (7%) and CCSD(T) (5%) met our marks. The highest step of one atom's removal didn't predict the measured activation energies of eight whole etches of Si and SiO₂, and missed our mark. Three of those, all by halogens or their atoms, had a stage for which no path to a stable product was found, and the other five were off by 0.8 eV on average (about 80%). These checks, and any counts of repeated searches, are from calculations in our DFT code, another code. The quickest 26 of 28 steps that were searched afresh in both codes had the same sort of outcome, though in one a search found only a part of the path. Their r²SCAN+rVV10 barriers and other energies differed by a mean 0.018 eV (under 2%), and by at most 0.05 eV but for two reaction energies (0.13 and 0.28 eV), whose searches probably found different products. The other 2 weren't compared. RPBE has no dispersion term, so can put a state that dispersion binds, as it does a large adsorbed molecule, far too high. The methods' agreement is therefore also counted without it."}, {"for": ["HF", "H₂O"], "about": "Plane-wave PAW DFT on slabs in VASP 6.6.1, with no zero-point terms. A learned potential proposed the structures, r²SCAN+rVV10 converged them, and any other method is a single point on those. Where 17 saddles from the same search were set against experiments, mostly for small molecules on silicon and metals, r²SCAN+rVV10's energy from the gas was off by 0.38 eV on average (70% of their mean size), and too low in 16. Against seven measured activation energies of eliminations from silanes, halodisilanes and germanes in the gas, r²SCAN+rVV10 with zero-point terms was off by 0.18 eV on average (8%), and missed our mark on the changes between like reactions (0.28 eV off, or about 100% of their mean size). On those molecules ωB97M-V (7%) and CCSD(T) (5%) met our marks. The highest step of one atom's removal didn't predict the measured activation energies of eight whole etches of Si and SiO₂, and missed our mark. Three of those, all by halogens or their atoms, had a stage for which no path to a stable product was found, and the other five were off by 0.8 eV on average (about 80%). These checks, and any counts of repeated searches, are from calculations in our DFT code, another code. The quickest 26 of 28 steps that were searched afresh in both codes had the same sort of outcome, though in one a search found only a part of the path. Their r²SCAN+rVV10 barriers and other energies differed by a mean 0.018 eV (under 2%), and by at most 0.05 eV but for two reaction energies (0.13 and 0.28 eV), whose searches probably found different products. The other 2 weren't compared. RPBE has no dispersion term, so can put a state that dispersion binds, as it does a large adsorbed molecule, far too high. The methods' agreement is therefore also counted without it. A value “on a cluster” is a hybrid's on the slab, corrected to the named method on a cluster that is cut from it, and so isn't independent of that hybrid's."}], "members": [{"member": "F₂", "note": "Its own record lists a doubt. A search for the etchant's first reaction there has a record of its own. Its layer is crowded, and the value includes that strain or its relief.", "r²SCAN+rVV10": -6.88, "HSE06-D3(BJ)": -6.55, "rev-vdW-DF2": -6.35, "RPBE": -5.73}, {"member": "HF", "note": "Its own record lists a doubt. Its layer is crowded, and the value includes that strain or its relief.", "r²SCAN+rVV10": -0.81, "HSE06-D3(BJ)": -0.58, "rev-vdW-DF2": -0.51, "RPBE": -0.14, "ωB97M-V on a cluster": -0.78}, {"member": "H₂O", "note": "Its own record lists a doubt. Its layer is crowded, and the value includes that strain or its relief. It's to the lowest product found. The path's own is -0.55 eV in r²SCAN+rVV10. ", "r²SCAN+rVV10": -0.67, "HSE06-D3(BJ)": -0.5, "rev-vdW-DF2": -0.44, "RPBE": -0.04}], "agreement": {"margin": 0.03, "all methods but RPBE and ωB97M-V on a cluster": {"on_each_member's_sign": {"agree": 3, "disagree": 0}, "on_each_pair's_order": {"agree": 3, "disagree": 0}}, "all methods": {"on_each_member's_sign": {"agree": 3, "disagree": 0}, "on_each_pair's_order": {"agree": 3, "disagree": 0}}, "HSE06-D3(BJ) against r²SCAN+rVV10": {"on_each_member's_sign": {"agree": 3, "disagree": 0}, "on_each_pair's_order": {"agree": 3, "disagree": 0}, "mean_difference": 0.243, "mean_absolute_difference_as_percent_of_the_mean_size": 8.7, "mean_absolute_difference_in_changes_between_members_as_percent_of_their_mean_size": 2.6}, "rev-vdW-DF2 against r²SCAN+rVV10": {"on_each_member's_sign": {"agree": 3, "disagree": 0}, "on_each_pair's_order": {"agree": 3, "disagree": 0}, "mean_difference": 0.353, "mean_absolute_difference_as_percent_of_the_mean_size": 12.7, "mean_absolute_difference_in_changes_between_members_as_percent_of_their_mean_size": 4.8}, "RPBE against r²SCAN+rVV10": {"on_each_member's_sign": {"agree": 3, "disagree": 0}, "on_each_pair's_order": {"agree": 3, "disagree": 0}, "mean_difference": 0.817, "mean_absolute_difference_as_percent_of_the_mean_size": 29.3, "mean_absolute_difference_in_changes_between_members_as_percent_of_their_mean_size": 8.4}}}]}